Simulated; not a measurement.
{"formula": "Cs2RbCrOF5", "space_group": "Fmm2", "property": "refractive index and optical absorption", "method": {"name": "r²SCAN+U by independent particles, moved to HSE06's gap, without excitons, local fields, phonons or spin–orbit coupling", "program": "dft", "known_error": "We have no test on magnets, and in our tests on 54 other crystals with direct gaps over 1.2 eV, it missed the refractive index measured below the gap by 3% on average."}, "notes": ["The onsets share the error of HSE06's gap. In our tests on 44 magnetic insulators of 3d metals, HSE06 missed the measured gap, mostly an edge of absorption, by 0.7 eV on average, and was usually too wide.", "Coordinates of k are in the reciprocal axes of the conventional cell.", "The remaining notes are on the crystal's structure and ground state.", "In our tests on five chlorides and bromides, the gap in r²SCAN with a U was up to 1.5 eV too narrow. We have tested no fluoride, whose gap may be several eV too narrow.", "r²SCAN+U can choose the wrong magnetic order, or give one to a crystal that really has none.", "With a U, an order of the d orbitals can distort a crystal far more than it really does."], "caution": "Some of these results are doubtful; see the notes after them.", "structure": {"cell": {"a": 9.098, "b": 9.202, "c": 9.126}, "sites": [["Cs", "8b", 0.25, 0.25, 0], ["Rb", "4a", 0, 0, 0.249], ["Cr", "4a", 0, 0, 0.7613], ["O", "4a", 0, 0, 0.9454], ["F", "4a", 0, 0, 0.5422], ["F", "8c", 0, 0.2086, 0.7496], ["F", "8d", 0.2062, 0, 0.739]], "relaxed_in": "r²SCAN+U (U = 1 eV on Cr)", "starting_structure": "a calculated one from the Alexandria database"}, "values": {"refractive_index_at_long_wavelengths": 1.59, "electronic_permittivity": 2.52, "refractive_index_at_589_nm": 1.61, "refractive_index_at_589_nm_by_polarisation": {"along a": 1.57, "along b": 1.56, "along c": 1.7}, "birefringence_at_long_wavelengths": 0.131, "birefringence_at_589_nm": 0.142, "abbe_number": null, "onset_of_direct_absorption_at_1_per_μm_eV": 2.66, "onset_above_band_gap_eV": 0.18, "onset_of_direct_absorption_at_10_per_μm_eV": 4.87, "direct_absorption_at_589_nm_per_μm": 0, "efficiency_of_an_ideal_solar_cell_0.5_μm_thick_by_direct_absorption_percent": 2.5}, "ground_state": {"method": "r²SCAN+U", "program": "dft", "energy_above_hull_meV_per_atom": 73, "magnetic_order": "ferromagnetic", "kind_of_order_is_decided_in_this_method": false}, "notes_on_the_results": {"notes": ["Every transition is moved up by 1.76 eV, which makes the least direct gap 2.65 eV, as in HSE06. The band gap in HSE06 is 2.48 eV, and without phonons nothing is absorbed between the two.", "The transition across r²SCAN+U's least direct gap, at the zone-boundary point k = (0, 1, 0), is forbidden or nearly so: its Kane energy 2|p|²/m is under 0.01 eV. No transition at that point up to 3.0 eV higher has a mean Kane energy of 1 eV.", "Some polarisation reaches 1 per μm at 2.65 eV, and each has done so by 4.81 eV. But they don't all reach it at once until 4.97 eV. By axis, it is first reached at 2.66 eV along a, 2.65 eV along b and 4.80 eV along c.", "Up to 10 eV, the mean ε₂, smoothed by 0.1 eV, has 6 peaks, of which the lowest in energy and the most prominent are 2.0 at 5.0 eV, 1.3 at 7.3 eV, 1.9 at 8.5 eV and 3.0 at 9.4 eV.", "The mean index rises by 0.0373 from 656 to 486 nm, for an Abbe number of 16.4, which doesn't count, since the crystal absorbs at or near those wavelengths.", "Sunlight (AM1.5G) offers 6.5 mA/cm² above the band gap of 2.48 eV, of which a film 500 nm thick on a mirror, with no reflection at its front, absorbs 1.3 by direct transitions. With only the radiative loss of a perfect absorber with that gap, a film's efficiency would be 2.5%. That is as uncertain as the absorption near the edge.", "The shift exceeds the gap that it corrects, so the strength of the absorption near the edge is uncertain. Where that absorption is strong, the index is uncertain too, even at long wavelengths. In a magnet one shift for all transitions is crude, and those within an ion's own shell, which colour many such crystals, are missing.", "The remaining notes are on the crystal's structure and ground state.", "The crystal's structure is within 0.1 Å of space group I4mm.", "The crystal's relaxation began in space group I4mm with 10 atoms in the primitive cell, and didn't keep that symmetry.", "The magnetic order is undecided, since the lowest states are too close to rank with confidence.", "The gap depends on the order: in r²SCAN+U and on the same k-points, another state, with opposed spins and no net moment, has a gap that is 0.05 eV wider."]}, "run_times": {"this_property": ["HSE06 single point (10 atoms, 4×4×4 k-mesh, spin-polarised): 20 s on 16 vCPUs (AMD EPYC).", "r²SCAN+U single point with independent-particle optics (10 atoms, 6×6×6 k-mesh, 85 bands, k·p interpolation between the k-points, spin-polarised): 1.8 min on 4 vCPUs (Intel Xeon).", "r²SCAN+U single point with independent-particle optics (10 atoms, 6×6×6 k-mesh, 1 k-point for the optics, 20 empty bands, spin-polarised): 1.9 min on 4 vCPUs (Intel Xeon).", "Together these used 20 vCPU-minutes."]}}